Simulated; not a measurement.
{"formula": "Ti4SnSb", "space_group": "I4mm", "property": "Mössbauer parameters", "of": {"nucleus": "121Sb"}, "method": {"name": "r²SCAN", "program": "dft", "known_error": "In our tests its isomer shifts missed 16 measured ones by 0.5 mm/s on average, and its quadrupole couplings missed 83 measured ones of various elements, three of them Sb's, by 10% in the median."}, "notes": ["The parameters are for atoms at rest. Velocities are for the γ ray of 37.13 keV. The coupling is eQVzz, for the ground level's tabulated quadrupole moment Q of −543 mb (Stone, IAEA, INDC(NDS)-0833, 2021).", "The hyperfine field rests on the calculated magnetic order, leaves out its orbital and dipolar parts, and isn't given as a value. At Sb in Pd₂MnSb it was 15% too large (Phys. Rev. C 13, OSTI 7362589).", "The isomer shift is against InSb, from the density at the nucleus by a straight line that is fitted to the measured shifts of 16 sites. In our tests that line put InSb itself at +0.47 mm/s, and not at zero. How well it ranks similar crystals hasn't been tested.", "Spin–orbit coupling is left out, which can move the gradients at and beside Sn and Sb. In our tests it moved some heavy elements' by next to nothing, and Bi's in Bi₂Se₃ by over half.", "The gradients are those of the magnetic state, whose order, uneven filling of the orbitals or slight distortion can give a site a gradient or an asymmetry that the structure's symmetry forbids.", "A range runs over a site's atoms, which the magnetic state makes differ.", "The remaining notes are on the crystal's structure and ground state.", "r²SCAN can give a metal moments that are too large, or that the real one lacks, and can choose the wrong order."], "caution": "The crystal's structure or ground state is in some doubt; see the notes after the results.", "structure": {"cell": {"a": 3.923, "c": 14.84}, "sites": [["Ti", "2a", 0, 0, 0], ["Ti", "2a", 0, 0, 0.3418], ["Ti", "4b", 0, 0.5, 0.1702], ["Sn", "2a", 0, 0, 0.8122], ["Sb", "2a", 0, 0, 0.5296]], "relaxed_in": "r²SCAN", "starting_structure": "a calculated one, made by putting other elements into a structure from the Materials Project or the Crystallography Open Database and relaxing it with the learned potential PET-OMat"}, "values": {"sites": {"Sb": {"isomer_shift_mm_per_s": 2.28, "quadrupole_coupling_mm_per_s": {"from": 0.56, "to": 0.59}, "Vzz_1e21_V_per_m2": {"from": -1.35, "to": -1.27}, "asymmetry": {"from": 0.34, "to": 0.41}, "Vzz_axis": "along c (towards a neighbouring Ti)", "contact_hyperfine_field_T": null}}}, "ground_state": {"method": "r²SCAN", "program": "dft", "energy_above_hull_meV_per_atom": 21, "magnetic_order": "antiferromagnetic"}, "notes_on_the_results": {"notes": ["At Sb the calculation gives a contact hyperfine field of size 0.0 to 2.5 T.", "By Löwdin's projections, Sb's valence shell holds 1.53 s and 3.92 p electrons, of which the p orbital along the axis of Vzz holds 1.33 electrons, and the two across it 1.30 each on average. These counts move charge from anions to cations, so they compare only between sites with like neighbours, and to about 0.03 electron. In our tests an imbalance of under 0.2 electron followed the gradient poorly. In a few test crystals an s electron was worth about −19 mm/s of shift, and a p electron +1.", "The remaining notes are on the crystal's structure and ground state.", "In its magnetic order, a distortion shifts atoms by up to 0.03 Å, which is averaged out in the structure that is given."]}, "run_times": {"this_property": ["r²SCAN single point with electric field gradients, 2 runs (24 atoms, spin-polarised): 4.7 min (245 k-points) and 9.0 min (420 k-points) on 16 vCPUs (AMD EPYC).", "r²SCAN single point (24 atoms, 200 k-points, spin-polarised): 6.6 min on 16 vCPUs (AMD EPYC).", "Together these used 5.4 vCPU-hours."]}}